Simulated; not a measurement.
{"formula": "CsK2", "space_group": "P6_3/mmc", "property": "electric field gradients and quadrupole couplings", "method": {"name": "r²SCAN", "program": "dft", "known_error": "In our tests on 74 crystals, 83 quadrupole couplings of various elements lay typically 10% from the measured ones, and within 25% four times in five, though small ones can be far off."}, "notes": ["The gradients are for atoms at rest. Vzz is the tensor's principal value of largest size. A coupling is the size of eQVzz/h, for the isotope's tabulated quadrupole moment Q (Stone, IAEA, INDC(NDS)-0833, 2021). A site's number counts its element's sites in the structure's order."], "caution": "Some of these results are doubtful; see the notes after them.", "values": {"sites": {"Cs": {"Vzz_1e21_V_per_m2": -0.34, "asymmetry": 0.0, "isotope": "133Cs", "quadrupole_coupling_size_MHz": 0.028, "highest_NQR_line_MHz": 0.006}, "K1": {"Vzz_1e21_V_per_m2": -0.36, "asymmetry": 0.0, "Vzz_axis": "along c", "isotope": "39K", "quadrupole_coupling_size_MHz": 0.529, "highest_NQR_line_MHz": 0.264}, "K2": {"Vzz_1e21_V_per_m2": -0.35, "asymmetry": 0.38, "Vzz_axis": "at right angles to c", "isotope": "39K", "quadrupole_coupling_size_MHz": 0.509, "highest_NQR_line_MHz": 0.26}}}, "structure": {"cell": {"a": 9.207, "c": 15.131}, "sites": [["Cs", "4f", "1/3", "2/3", 0.0623], ["K", "2a", 0, 0, 0], ["K", "6h", 0.8312, 0.6624, 0.25]], "relaxed_in": "r²SCAN", "starting_structure": "a measured one from the Crystallography Open Database"}, "ground_state": {"method": "r²SCAN", "program": "dft", "energy_above_hull_meV_per_atom": 1, "magnetic_order": "none"}, "notes_on_the_results": {"notes": ["At Cs, a coarser mesh of k-points may change the gradient by up to a quarter, or by 0.04 × 10²¹ V/m² where it is small.", "The remaining notes are on the crystal's structure and ground state.", "Its volume ends 6% larger than in the measured structure from which it began, which is beyond the usual error."]}, "run_times": {"this_property": ["r²SCAN single point with electric field gradients, 2 runs (12 atoms): 11 s (144 k-points) and 13 s (245 k-points) on 16 vCPUs (AMD EPYC)."]}}